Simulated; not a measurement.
{"formula": "MoMnRhGe", "space_group": "F-43m", "property": "relaxed structure and formation energy", "method": {"name": "r²SCAN", "program": "dft", "known_error": "On magnetic metals in our tests, it missed measured formation enthalpies by 0.08 eV per atom and volumes by 2% on average. Its competing phases and elements may have used any of our builds. Put on one zero, their energies agreed within 0.13 meV per atom in nine of ten, but about one magnetic run in fifty ended in another state."}, "notes": ["A learned potential took the relaxation's first steps, and DFT finished it. No distortion of lower symmetry was looked for, except any that an order of spins or orbitals brings, so the crystal may be unstable against one.", "The hull is built from a list of measured and predicted phases of these elements, in the same method. Most of those were relaxed by a learned potential and then loosely by DFT, which in a few left the potential's cell as it was.", "In our tests the cohesive energies of 22 transition metals missed by 0.4 eV per atom on average, and a compound carries its elements' errors in proportion.", "The states at the Fermi level are averaged over about 0.1 eV.", "Our list of phases has no other structure of this formula, so none was compared.", "r²SCAN can give a metal moments that are too large, or that the real one lacks, and can choose the wrong order."], "structure": {"cell": {"a": 6.075}, "sites": [["Mo", "4a", 0, 0, 0], ["Mn", "4c", 0.25, 0.25, 0.25], ["Rh", "4b", 0.5, 0.5, 0.5], ["Ge", "4d", 0.75, 0.75, 0.75]], "relaxed_in": "r²SCAN", "before_relaxation": {"source": "a calculated one from the Alexandria database", "space_group": "F-43m", "cell": {"a": 6.093}, "sites": [["Mo", "4a", 0, 0, 0], ["Mn", "4c", 0.25, 0.25, 0.25], ["Rh", "4b", 0.5, 0.5, 0.5], ["Ge", "4d", 0.75, 0.75, 0.75]]}}, "values": {"formation_energy_eV_per_atom": -0.292, "energy_above_hull_meV_per_atom": 110, "cohesive_energy_eV_per_atom": 4.84, "band_gap_eV": 0.0, "states_at_fermi_level_per_eV_per_atom": 0.43, "unenhanced_sommerfeld_coefficient_mJ_per_K2_per_mol_of_atoms": 1.01, "density_g_per_cm3": 9.67, "volume_Å3_per_atom": 14.02, "magnetic_order": "ferrimagnetic", "kind_of_order_is_decided_in_this_method": true, "net_moment_μB_per_formula_unit": 2.1, "dimensions_of_bonding": 3, "is_polar": false, "nearest_neighbours_Å": {"Mn–Rh": 2.63, "Mo–Ge": 2.63, "Mo–Mn": 2.63}, "neighbours": {"Mo": "4 Mn at 2.63 Å, 4 Ge at 2.63 Å and 6 Rh at 3.04 Å", "Mn": "4 Rh at 2.63 Å, 4 Mo at 2.63 Å and 6 Ge at 3.04 Å", "Rh": "4 Mn at 2.63 Å, 4 Ge at 2.63 Å and 6 Mo at 3.04 Å", "Ge": "4 Mo at 2.63 Å, 4 Rh at 2.63 Å and 6 Mn at 3.04 Å"}, "lowest_mixture_of_other_formulas": [{"formula": "MnRhGe", "space_group": "Ima2", "share_of_atoms": 0.417, "formation_energy_eV_per_atom": -0.531, "structure_is_from": "the Materials Project"}, {"formula": "Mo3Ge", "space_group": "Pm-3n", "share_of_atoms": 0.333, "formation_energy_eV_per_atom": -0.155, "structure_is_from": "the Materials Project"}, {"formula": "Mn2Rh3Ge", "space_group": "P-3m1", "share_of_atoms": 0.167, "formation_energy_eV_per_atom": -0.575, "structure_is_by_analogy": true}, {"formula": "Mn2Rh", "space_group": "Cmcm", "share_of_atoms": 0.083, "formation_energy_eV_per_atom": -0.39, "structure_is_from": "Alexandria"}], "energy_above_that_mixture_meV_per_atom": 110}, "notes_on_the_results": {"notes": ["The formation energy is relative to bcc Mo, antiferromagnetic δ-Mn (lower in r²SCAN than its usual form), fcc Rh and diamond Ge."]}, "run_times": {"relaxation_and_ground_state": ["The learned potential PET-OMat, first guess at the structure, which DFT may not use (4 atoms): 8 s on 4 vCPUs (Intel Xeon).", "r²SCAN single point, 2 runs (4 atoms, spin-polarised): 6 s (6×6×6 k-mesh) and 9 s (9×9×9 k-mesh, light settings) on 4 vCPUs.", "r²SCAN relaxation (4 atoms, 9×9×9 k-mesh, spin-polarised, 5 steps): 19 s on 4 vCPUs (Intel Xeon).", "r²SCAN relaxation, 3 runs (spin-polarised): from 7 s (4 atoms, 16×16×16 k-mesh, 4 steps) to 27 s (16 atoms, 196 k-points, 5 steps) on 16 vCPUs (AMD EPYC), summing to 44 s.", "r²SCAN single point, 4 runs (spin-polarised, light settings): from 6 s (4 atoms, 9×9×9 k-mesh) to 18 s (8 atoms, 512 k-points) on 4 vCPUs (Intel Xeon), summing to 45 s.", "r²SCAN single point, 4 runs (spin-polarised): from 8 s (8 atoms, 864 k-points) to 13 s (16 atoms, 256 k-points, light settings) on 16 vCPUs, summing to 42 s.", "r²SCAN single point with band energies (4 atoms, 16×16×16 k-mesh, bands at 132 k-points, spin-polarised): 21 s on 4 vCPUs (AMD EPYC).", "Together these used 30 vCPU-minutes."]}}